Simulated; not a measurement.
{"guest": "F", "face": "NiSi₂(111)", "about": "F in place of Ni, from the face inwards. That bears on whether it gathers at the face of a growing film of NiSi2, or is buried in it. The face was cut from the crystal with a = 5.44 Å, with Si outermost.", "method": "Plane-wave PAW DFT in VASP 6.6.1, with its usual datasets at 450 eV. rev-vdW-DF2 made the structures, from the proposals of the learned potential PET-MAD. RPBE, BEEF-vdW and r²SCAN+rVV10 are single points on those, with all lengths scaled to each one's own lattice. The face is an ideal one, in a small cell with no other defect, and energies are electronic unless they say otherwise. The slab is Ni16Si32, 10.9 Å thick with its lowest 16 atoms held, in a cell of 0.51 nm² by 24.5 Å. Its k-mesh is 3×3 for structures and 5×5 for energies, which are extrapolated from a Gaussian smearing of 0.2 eV, and have a dipole correction. The slab's runs have no spin, and each state was tested for a magnet from one start in rev-vdW-DF2. Against rev-vdW-DF2's, lengths are +0.8% in RPBE, +0.3% in BEEF-vdW, -1.0% in r²SCAN+rVV10. The guest is counted from HF less ½ H2, in the gas, and the atom that it replaces from ferromagnetic solid Ni, which needn't be in equilibrium with this compound.", "search": "One Ni atom was replaced in each of 2 of its planes. At each site, PET-MAD relaxed 32 starts up to 1.5 Å off the site, and DFT the lowest one or two that stayed within 2.4 Å of it and left the other atoms on theirs. Any structure in which whole planes of the film had slid was set aside, even if lower, since these values are for the unfaulted film. The guest may be lower between the atoms, on top of the face, or where a neighbour has filled the site, none of which is sought here, and nor is any barrier.", "known_errors": ["Our check against measurements, mostly quoted ones, had only lone atoms in pure metals, with no halogen and only two on a lattice site. It added the interstitials' zero-point energies. For the deepest H's energy against the enthalpy of solution in the bulk, in 14 cases (H), rev-vdW-DF2 was off by a mean 0.11 eV (24% of their mean size), and by 21% in the changes between them, which met our mark. The first figure is 42% in RPBE, 52% in BEEF-vdW and 23% in r²SCAN+rVV10. For the face's state against the deepest, beside the enthalpy of segregation, in 15 cases (C, S, Si and H), rev-vdW-DF2 was off by a mean 0.29 eV (23% of their mean size), and by 56% in the changes between them, which missed our mark. The first figure is 25% in RPBE, 25% in BEEF-vdW and 30% in r²SCAN+rVV10. Those on a lattice site were off by 0.70 eV (50%) and 0.75 eV (79%), against measurements that we had marked beforehand as weak.", "In random samples, the differences between a case's states and tops moved by a mean 0.01 eV (1% of their mean size) and at most 0.10 eV, in 174 cases, with two more k-points each way in rev-vdW-DF2. Lone atoms' formation energies then moved by a mean 0.01 eV (1% of their mean size) and at most 0.14 eV, in 171 cases. The Bader charges' grid wasn't tested.", "Our DFT code, a second code with its own datasets, differed on the energies between states and tops by a mean 0.02 eV (1% of their mean size) and at most 0.14 eV, in 122 cases, and in r²SCAN+rVV10 by a mean 0.02 eV (1% of their mean size) and at most 0.15 eV, in 122 cases. It didn't repeat the formation energies.", "On lattice sites, a larger slab moved those differences in rev-vdW-DF2 by a mean 0.11 eV (13% of their mean size) and at most 0.53 eV, in 18 cases, and the formation energies by a mean 0.09 eV (5% of their mean size) and at most 0.59 eV, in 20 cases.", "Between the atoms, a larger slab moved those differences in rev-vdW-DF2 by a mean 0.08 eV (4% of their mean size) and at most 0.37 eV, in 9 cases, and the formation energies by a mean 0.05 eV (4% of their mean size) and at most 0.20 eV, in 9 cases.", "With three times the starts, on the same potential, 1 of 119 states and 1 of 15 tops were new or over 0.05 eV lower."], "sites": [{"site_under_the_outermost_atoms_Å": 0.7, "outcome": "No minimum was found with the guest on that site. DFT's starts ended 2 with the guest over 2.4 Å from the site and 1 with one of the film's atoms moved by over 1.5 Å."}, {"site_under_the_outermost_atoms_Å": 3.8, "the_guest_lies": "beside or over the vacancy, rather than in it", "formation_energy_eV": {"rev-vdW-DF2": 3.1, "RPBE": 3.51, "BEEF-vdW": 3.22, "r²SCAN+rVV10": 3.6, "range": "0.50 eV, 15% of their mean size", "signs": "agree"}, "in_rev-vdW-DF2": {"move_off_the_site_Å": 1.24, "height_over_the_clean_face's_outermost_atoms_Å": -2.73, "nearest_neighbours_Å": {"Si": [1.79, 1.91]}, "bader_charge_e": -0.97, "largest_move_of_a_film_atom_Å": 0.52, "it_and_its_neighbours_Å": "F 0.00 0.00 -2.73; Si -1.49 -1.00 -2.83; Si 0.60 0.13 -0.92"}}], "run_times": ["rev-vdW-DF2 single points on a crystal at several volumes in VASP, 2 runs (1 to 3 atoms): 356 to 471 s each on 16 vCPUs (AMD EPYC).", "RPBE single points on a crystal at several volumes in VASP, 2 runs (1 to 3 atoms): 41 to 51 s each on 16 vCPUs (AMD EPYC).", "BEEF-vdW single points on a crystal at several volumes in VASP, 2 runs (1 to 3 atoms): 380 to 430 s each on 16 vCPUs (AMD EPYC).", "r²SCAN+rVV10 single points on a crystal at several volumes in VASP, 2 runs (1 to 3 atoms): 106 to 172 s each on 16 vCPUs (AMD EPYC).", "a search with the learned potential PET-MAD, 3 runs (48 atoms): 31 to 79 s each on 16 vCPUs (AMD EPYC, Intel Xeon).", "rev-vdW-DF2 relaxation of a slab in VASP, with the learned potential PET-MAD choosing the steps, 7 runs (48 atoms): 324 to 1,028 s each on 16 vCPUs (AMD EPYC).", "rev-vdW-DF2 single point on a slab in VASP, with Bader's charges by critic2, 2 runs (48 atoms): 316 to 323 s each on 16 vCPUs (AMD EPYC).", "RPBE, BEEF-vdW and r²SCAN+rVV10 single points on a slab in VASP, 2 runs (48 atoms): 1,618 to 1,652 s each on 16 vCPUs (AMD EPYC).", "rev-vdW-DF2 test for spin in VASP, 2 runs (48 atoms): 600 to 984 s each on 16 vCPUs (AMD EPYC).", "rev-vdW-DF2 relaxation of a molecule, and its single points in four functionals, in VASP, 2 runs (2 atoms): 132 to 278 s each on 16 vCPUs (AMD EPYC, Intel Xeon)."]}